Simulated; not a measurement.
{"defect": "interstitial O", "place": "0.0 Å into the amorphous Al₂O₃ from interface 1, the upper As-terminated (001) face of In₀.₅Ga₀.₅As under Al₂O₃", "stack": "Al₂O₃ on As-terminated In₀.₅Ga₀.₅As(001)", "series": ["interstitial O in a stack of Al₂O₃ on As-terminated In₀.₅Ga₀.₅As(001), by its depth at interface 1, the upper As-terminated (001) face of In₀.₅Ga₀.₅As under Al₂O₃"], "model": "The clean cell has 247 atoms and is 11.8 × 11.7 Å in the plane. It repeats 20 Å of In₀.₅Ga₀.₅As and 12 Å of amorphous Al₂O₃, with no vacuum. The cell is a periodic stack of 20 Å of In₀.₅Ga₀.₅As(001), at its own r²SCAN lattice in the plane, and 12 Å of amorphous Al₂O₃, of about 3.2 g/cm³. The alloy is ordered, with In and Ga in alternate planes that are normal to the interface. The channel's two faces have 13 As–Al and 4 As–H bonds, and 4 As–As between their own atoms. The film has just enough oxygen to close every shell. The learned potentials NEP89 and PET-MAD melted the film and cooled it over about 110 ps, with restraints that kept the faces' chosen bonds, the layers and a small dipole, and kept it from crystallising. It was chosen from several such quenches for a clean gap and a weak field in the channel, in r²SCAN. r²SCAN made and undid 12 defects in it, to let it settle, and relaxed its atoms and its period. A real interface has many local structures, and this is only one model. Its faces' As was allowed to bond to the film's metal but not to O, which sets a large dipole. Seven As atoms there are threefold. In HSE06 the film's bands, and probably its defects' levels with them, lie 1.7 eV lower against the channel than on a cation-terminated (001) face, and the barrier for electrons is 1.1 eV in place of 2.8. Measured barriers are nearer the latter.", "method": "Plane-wave PAW DFT in our DFT code, with waves that fade out about a cutoff of 510 eV and end at 561, the one k-point (¼, ¼, ¼) and 0.01 eV of Gaussian smearing. The meta-GGA r²SCAN and the screened hybrid HSE06 each relaxed all the atoms, at a fixed lattice. The learned potential PET-MAD, which knows no charge, relaxed 170 starts near this site and proposed 32 forms. Rough neutral single points, and then the relaxed states' orbitals, suggested which charges could be stable with the Fermi level between about -1.6 and 1.4 eV on HSE06's scale below. No charge past ±4 was tried, nor past ±2 in a cell that differs from the clean one only by an O atom or an added H. r²SCAN relaxed the likeliest forms, and some that were built by rule, with the charge +1, 0, −1 or −2. In each charge that it held, it also relaxed any new form among the lowest two that another learned potential found from those forms and 32 or more distortions. That search had two rounds, whose starts and forms are counted together, repeats included. The second had more and other distortions, and handed up to twice as many forms to r²SCAN. HSE06 relaxed the lowest of them and further starts, with the charge +1, 0, −1 or −2. Each charge's lowest state was then solved again, in every functional, with a free spin and a search for lower electronic states. A charge counts only if it stays at the defect. Its periodic images are removed by this study's own solution of Komsa and Pasquarello's model, with a Gaussian charge and a fitted dipole between layers of calculated permittivity, lined up at the far atoms. As a check, HSE06 relaxed each state again in a cell of twice the area, without that search. A layer's band edges are calculated apart, in the same functional on a k-mesh, and lined up by the potential at its inner atoms. They are the bulk material's, and lack a thin layer's confinement, though a monolayer's are those of the lone sheet. A crystal's have r²SCAN's shift from spin–orbit coupling, which nothing else has, and a glass's lie in the tails of its bands. No energy has vibrations or temperature.", "known_errors": "Against 10 measured levels of dangling bonds at Si and SiC under SiO₂, HSE06 was 0.58 eV off on average (28% of the gap). That failed our check, as it did no better between like cases than predicting no change. On Si its +1/0 levels were on average 0.31 eV too low (28%), and its 0/−1 levels 0.13 eV too high (12%). On SiC those of a C adatom over a second-layer C, which may not be the measured centre, were 2.01 eV too high (62%). Against 46 measured levels of main-group defects in bulk crystals, placed in the middle of such stacks' channels, HSE06 gave a value for 43, and was 0.13 eV off on average (7% of the gap). That missed our marks, but beat predicting no change between like cases. Against 24 measured levels of transition metals placed likewise, HSE06 was 0.18 eV off on average (13% of the gap). That passed our check. Against 9 measured levels in insulators, which are less surely assigned, HSE06 gave a value for 7, and was 0.54 eV off on average (8% of the insulator's calculated gap), mostly too low. That missed our marks, but beat predicting no change between like cases. Against 36 measured valence offsets at insulators, HSE06 was 0.73 eV off on average (36% of their size), mostly too low. That missed our marks, but beat predicting no change between like cases. HSE06's isotropic hyperfine couplings were a median of 22% from 9 measured ones. That missed our marks, but beat predicting no change between like cases. This stack's HSE06 barrier for holes from In₀.₅Ga₀.₅As into amorphous Al₂O₃, as a mean over its interfaces, is 1.17 eV (44%) over one laboratory's measurement. This stack's HSE06 barrier for electrons from the valence edge of In₀.₅Ga₀.₅As into amorphous Al₂O₃, as a mean over its interfaces, is 1.76 eV (52%) under the median of 2 laboratories' measurements. A 4×4 k-mesh moved r²SCAN's formation energies of seven defects by up to 0.03 eV (about 1%) in a stack on Si that is 12 Å wide, and a Si vacancy's by 0.18 eV (about 5%) in one of 11 Å. The search for forms had one round unless the method says two, and it can miss a lower one, above all in a glass. After one round, a harder search put some charge over 0.1 eV lower in r²SCAN in 18 of 70 random defects, by 0.55 eV on average (19% of those formation energies) and up to 1.3. After two, a third round did so in 8 of 50 others, by 0.47 eV on average (23% of those formation energies) and up to 1.0. A state with fewer than two unpaired electrons had our DFT code's light search for lower electronic states, and its standard one lowered none of 180 such states. In 139 defects, VASP's r²SCAN levels on the same structures differed by 0.02 eV on average (0.8% of the first layer's HSE06 gap).", "notes": ["In HSE06's charge 0 and −2 the added atom has pushed one of the stack's own over 2 Å away. The place given is the added atom's, and the trap may lie several Å from it.", "The defect may have further levels in its own layer's wider gap, since a charge whose orbital lies in the bands of In₀.₅Ga₀.₅As can't be kept on it here.", "A level within about 1 eV of an edge of amorphous Al₂O₃ may be that of a carrier which the glass traps by itself, beside the defect.", "At a level outside the gap of In₀.₅Ga₀.₅As, one of the two charges would in time give its carrier to those bands. It stays at the defect here, since this thin cell's gap is wider or its own atoms hold it."], "conventions": "Edges, levels and orbitals count from each functional's own valence edge of In₀.₅Ga₀.₅As, where that layer comes nearest to the defect. A formation energy has the Fermi level there, and exchanges atoms with O₂ molecules. Atoms keep their numbers in the clean stack. The near atoms' places count from the defect's centre, with z across the layers. Each is at its periodic image nearest that, so a bond may cross the cell's edge. An IAO charge is an atom's charge in our DFT code's intrinsic atomic orbitals. A distortion includes any shift of whole layers against each other, which so small a cell can exaggerate.", "band_edges_eV": {"HSE06": {"In₀.₅Ga₀.₅As": {"valence": 0.0, "conduction": 0.52}, "amorphous Al₂O₃": {"valence": -4.07, "conduction": 1.37}}, "TASK": {"In₀.₅Ga₀.₅As": {"valence": 0.0, "conduction": 0.83}, "amorphous Al₂O₃": {"valence": -3.77, "conduction": 2.35}}, "r²SCAN": {"In₀.₅Ga₀.₅As": {"valence": 0.0, "conduction": 0.19}, "amorphous Al₂O₃": {"valence": -3.41, "conduction": 0.96}}, "G₀W₀ from HSE06, in the bulk crystal, on HSE06's scale, with no like correction to the defect's levels": {"known_error": "G₀W₀'s edges aren't shown to be better than the hybrids'. It has no vertex terms or vibrations, its gap of Si is 1.41 eV, or 26% over the 1.12 measured at room temperature, and a start from r²SCAN made seven crystals' gaps 6 to 15% narrower.", "In₀.₅Ga₀.₅As": {"valence": -0.53, "conduction": 0.14}}}, "lowest held charges as the Fermi level rises through the gap of In₀.₅Ga₀.₅As": {"HSE06": ["0"], "TASK": ["0"], "r²SCAN": ["0"]}, "charge_transition_levels": [{"charges": "0/−2", "eV": {"HSE06": 0.99, "TASK": 0.92, "r²SCAN": 0.79}, "against In₀.₅Ga₀.₅As": {"over the conduction edge": ["HSE06", "HISS", "TASK", "r²SCAN"]}, "in_HSE06": {"both_charges_can_be_the_lowest": true, "mass_weighted_distortion_angstrom_root_u": 20.5, "note": "The two charges differ in their bonds, so the distortion and any relaxation energy include that rebonding, which may have a barrier.", "from the edges of In₀.₅Ga₀.₅As, eV": {"over_valence": 0.99, "under_conduction": -0.47}, "from the edges of amorphous Al₂O₃, eV": {"over_valence": 5.06, "under_conduction": 0.38}, "eV in a cell of twice the area": 1.03}}], "charge_states": [{"charge": "0", "formation_energy_eV": {"HSE06": -3.9, "r²SCAN": -4.06}, "in_HSE06": {"net_spin_moment_mu_B": 0, "atoms": [{"atom": "O248", "bonds_angstrom": {"Al135": 1.737, "Al179": 1.793, "Ga90": 2.072}, "bond_angles_degrees": [100.0, 116.8, 132.1], "iao_charge": -0.89}, {"atom": "As81", "bonds_angstrom": {"As98": 2.423, "Ga76": 2.513, "In91": 2.647, "In73": 2.722}, "bond_angles_degrees": [96.8, 103.2, 104.6, 105.3, 123.9, 125.0], "iao_charge": -0.07, "iao_charge_in_the_clean_stack": -0.18}, {"atom": "Ga90", "bonds_angstrom": {"O248": 2.072, "As97": 2.382, "As98": 2.468, "As82": 2.51}, "bond_angles_degrees": [80.0, 95.3, 96.3, 107.6, 133.6, 150.7], "iao_charge": 0.35, "iao_charge_in_the_clean_stack": 0.07}, {"atom": "Al135", "bonds_angstrom": {"O248": 1.737, "O153": 1.793, "O128": 1.809, "As98": 2.405}, "bond_angles_degrees": [88.7, 90.4, 105.6, 119.6, 124.8, 130.9], "iao_charge": 1.1, "iao_charge_in_the_clean_stack": 0.97}, {"atom": "O214", "bonds_angstrom": {"Al113": 1.789, "Al184": 1.819, "Al179": 1.872}, "bond_angles_degrees": [104.6, 112.3, 140.1], "iao_charge": -0.9, "iao_charge_in_the_clean_stack": -0.86}], "new_bonds_angstrom": {"As81–As98": 2.42, "Ga90–O248": 2.07, "Al135–O248": 1.74, "O137–Al138": 2.2, "Al179–O248": 1.79, "O187–Al230": 2.02, "O219–Al236": 2.19}, "broken_bonds_angstrom": {"As81–Ga90": 3.96, "Al135–O214": 3.13}, "largest_move_of_a_host_atom_angstrom": {"within 5 Å": 2.0, "beyond": 0.61}, "included_correction_for_periodic_images_eV": -0.05, "near_atoms_angstrom": {"O248": [0.0, 0.0, 0.0], "Al135": [-0.86, 1.51, 0.06], "Al179": [0.39, -0.77, 1.57], "Ga90": [-0.73, -0.77, -1.78], "O214": [-1.37, -0.7, 2.22], "O148": [2.05, 0.06, 1.8], "O128": [-0.06, 2.48, 1.36], "O201": [0.67, -2.43, 1.36], "As98": [-0.69, 1.63, -2.34], "O153": [-2.46, 1.74, 0.85], "As97": [-1.82, -2.66, -0.81], "Al113": [-2.44, -1.88, 1.4], "O172": [0.49, -0.12, 3.71], "As101": [3.4, -1.29, -0.98], "Al180": [1.55, 2.95, 1.92], "Al236": [3.47, -1.0, 1.56], "Al184": [-1.25, 0.22, 3.78], "As82": [0.35, -1.52, -3.92], "As81": [-2.53, 2.09, -3.85], "In91": [-4.33, 3.24, -2.29], "In73": [-3.91, 0.15, -5.18], "Ga76": [-1.18, 3.26, -5.61]}}, "change of HSE06's formation energy in a cell of twice the area, eV": 0.03, "higher_forms_without_the_electronic_search": {"r²SCAN": [{"eV_higher": 0.48, "net_spin_moment_mu_B": 0, "new_bonds_angstrom": {"As81–As98": 2.43, "Ga90–O248": 2.08, "Al135–O248": 1.76, "O137–Al138": 2.16, "Al179–O248": 1.76, "O187–Al230": 1.96, "O219–Al236": 2.02}, "broken_bonds_angstrom": {"As81–Ga90": 3.8, "Al135–O214": 3.05, "O172–Al179": 2.73, "O187–Al194": 2.42}}, {"eV_higher": 1.16, "net_spin_moment_mu_B": 0, "new_bonds_angstrom": {"As98–O248": 1.97, "Al135–O248": 1.77, "Al179–O248": 1.81}}, {"eV_higher": 1.38, "net_spin_moment_mu_B": 0, "new_bonds_angstrom": {"As102–O248": 1.78, "Al114–O248": 1.68}, "broken_bonds_angstrom": {"As102–Al114": 3.34}}, {"eV_higher": 1.49, "net_spin_moment_mu_B": 0, "new_bonds_angstrom": {"As98–O248": 1.91, "Al135–O248": 1.71, "Al179–O248": 1.83}, "broken_bonds_angstrom": {"As98–Al135": 3.12}}, {"eV_higher": 1.53, "net_spin_moment_mu_B": 0, "new_bonds_angstrom": {"As97–Al135": 2.49, "As98–O248": 1.88, "Al135–O248": 1.73, "Al179–O248": 1.83}, "broken_bonds_angstrom": {"As98–Al135": 3.15, "O128–Al135": 2.84}}, {"eV_higher": 1.75, "net_spin_moment_mu_B": 0, "new_bonds_angstrom": {"As98–O248": 1.95, "As101–Al179": 2.48, "Al135–O248": 1.71, "Al179–O248": 1.75, "O219–Al236": 1.83}, "broken_bonds_angstrom": {"As98–Al135": 3.34, "As101–Al236": 3.24, "O172–Al179": 3.54, "Al179–O214": 3.27}}, {"eV_higher": 2.05, "net_spin_moment_mu_B": 0, "new_bonds_angstrom": {"In95–O248": 2.17, "As98–O248": 1.93, "Al138–O154": 2.03, "Al180–O248": 1.79}, "broken_bonds_angstrom": {"In95–As98": 3.44, "O154–Al180": 3.47}}]}}, {"charge": "−2", "formation_energy_eV": {"HSE06": -1.92, "r²SCAN": -2.49}, "in_HSE06": {"net_spin_moment_mu_B": 0, "atoms": [{"atom": "O248", "bonds_angstrom": {"Al135": 1.668, "Al179": 1.707}, "bond_angles_degrees": [120.0], "iao_charge": -0.97}, {"atom": "O110", "bonds_angstrom": {"Al189": 1.784, "Al196": 1.796, "Al122": 1.988}, "bond_angles_degrees": [99.8, 113.0, 122.1], "iao_charge": -0.88, "iao_charge_in_the_clean_stack": -0.91}, {"atom": "Al194", "bonds_angstrom": {"O206": 1.704, "O181": 1.767, "O187": 1.801, "O221": 1.872}, "bond_angles_degrees": [86.3, 94.8, 103.0, 107.3, 123.5, 127.5], "iao_charge": 1.32, "iao_charge_in_the_clean_stack": 1.32}, {"atom": "Al135", "bonds_angstrom": {"O248": 1.668, "O128": 1.843, "O153": 1.846, "As98": 2.317}, "bond_angles_degrees": [87.6, 106.1, 106.9, 112.5, 118.4, 123.7], "iao_charge": 1.03, "iao_charge_in_the_clean_stack": 0.97}, {"atom": "O214", "bonds_angstrom": {"Al113": 1.771, "Al184": 1.772, "Al179": 1.918}, "bond_angles_degrees": [100.4, 112.5, 146.8], "iao_charge": -0.91, "iao_charge_in_the_clean_stack": -0.86}, {"atom": "O137", "bonds_angstrom": {"Al178": 1.773, "Al192": 1.842, "Al138": 2.056}, "bond_angles_degrees": [90.2, 116.6, 143.9], "iao_charge": -0.89, "iao_charge_in_the_clean_stack": -0.89}, {"atom": "Al157", "bonds_angstrom": {"O132": 1.767, "O125": 1.779, "O168": 1.795, "O154": 1.824}, "bond_angles_degrees": [96.6, 99.0, 99.7, 101.4, 107.0, 148.8], "iao_charge": 1.33, "iao_charge_in_the_clean_stack": 1.31}, {"atom": "Al155", "bonds_angstrom": {"O226": 1.722, "O243": 1.752, "O174": 1.77, "O139": 1.816}, "bond_angles_degrees": [91.2, 105.2, 108.2, 114.2, 117.9, 119.5], "iao_charge": 1.36, "iao_charge_in_the_clean_stack": 1.34}], "new_bonds_angstrom": {"O110–Al122": 1.99, "Al135–O248": 1.67, "O137–Al138": 2.06, "Al166–O209": 2.26, "Al179–O248": 1.71}, "broken_bonds_angstrom": {"O110–Al194": 2.37, "Al135–O214": 3.17, "O137–Al157": 2.3, "Al155–O164": 2.91}, "largest_move_of_a_host_atom_angstrom": {"within 5 Å": 2.22, "beyond": 0.59}, "included_correction_for_periodic_images_eV": 0.19, "near_atoms_angstrom": {"O248": [0.12, -0.01, 0.29], "Al135": [-0.66, 1.46, 0.27], "Al179": [0.41, -0.79, 1.78], "Ga90": [-1.21, 0.11, -2.45], "O214": [-1.42, -0.82, 2.33], "As97": [-1.75, -1.97, -1.11], "O148": [2.19, 0.0, 1.92], "O128": [0.01, 2.42, 1.7], "O201": [0.67, -2.46, 1.56], "O153": [-2.35, 1.75, 0.96], "As98": [-0.62, 2.45, -1.83], "Al113": [-2.43, -1.82, 1.27], "O172": [0.49, -0.09, 3.71], "As101": [3.38, -1.28, -1.08], "Al236": [3.5, -1.02, 1.39], "Al180": [1.64, 2.94, 1.99], "Al184": [-1.31, 0.1, 3.84], "O154": [2.39, 2.32, 3.52], "O187": [-2.79, -0.53, 4.72], "O221": [-0.76, 0.44, 5.85], "O132": [4.91, 2.15, 2.64], "Al157": [4.04, 2.97, 3.94], "Al189": [-4.5, -0.82, 4.63], "O139": [-5.39, -1.82, 3.43], "Al194": [-2.34, -0.36, 6.46], "Al138": [2.73, 2.04, 6.17], "O125": [4.4, 2.08, 5.44], "O226": [4.53, -2.9, 5.17], "Al178": [1.32, 4.36, 6.05], "O174": [-4.46, -3.74, 4.86], "O243": [5.22, -4.62, 3.05], "O137": [3.02, 4.02, 5.71], "O181": [-1.52, -1.54, 7.49], "O110": [-4.48, -1.36, 6.33], "Al155": [5.82, -3.37, 4.13], "O168": [5.13, 4.38, 4.16], "O206": [-3.0, 0.83, 7.49], "Al196": [-4.23, -3.13, 6.51], "Al192": [4.74, 4.66, 5.9], "Al122": [-6.05, -1.12, 7.54]}}, "change of HSE06's formation energy in a cell of twice the area, eV": 0.12, "higher_forms_without_the_electronic_search": {"HSE06": [{"eV_higher": 0.13, "net_spin_moment_mu_B": 0, "new_bonds_angstrom": {"Al114–O248": 1.73, "O137–Al138": 1.96, "O139–Al158": 2.23, "Al157–O246": 1.82, "Al166–O209": 2.13, "Al180–O248": 1.76, "Al189–O198": 2.29, "O191–Al225": 1.85}, "broken_bonds_angstrom": {"Al114–O191": 3.65, "O137–Al157": 2.67, "Al155–O164": 3.16, "Al180–O246": 2.3}}], "r²SCAN": [{"eV_higher": 0.09, "net_spin_moment_mu_B": 0, "new_bonds_angstrom": {"Al114–O248": 1.74, "O137–Al138": 1.98, "O139–Al158": 2.24, "Al157–O246": 1.82, "Al166–O209": 2.14, "Al180–O248": 1.77, "O191–Al225": 1.85}, "broken_bonds_angstrom": {"Al114–O191": 3.64, "O137–Al157": 2.65, "Al155–O164": 3.14, "Al180–O246": 2.3}}, {"eV_higher": 0.63, "net_spin_moment_mu_B": 0, "new_bonds_angstrom": {"As6–Al118": 2.79, "O110–Al122": 1.94, "Al135–O248": 1.67, "Al162–O214": 1.92, "Al166–O209": 2.22, "Al179–O248": 1.68, "Al189–O198": 2.21}, "broken_bonds_angstrom": {"As102–Al162": 3.16, "O110–Al194": 2.53, "Al135–O214": 3.14, "Al155–O164": 2.86, "Al179–O214": 2.56}}, {"eV_higher": 0.96, "net_spin_moment_mu_B": 0, "new_bonds_angstrom": {"Ga94–O248": 2.07, "Al114–O248": 1.74, "O137–Al138": 1.98, "Al236–O248": 1.86}, "broken_bonds_angstrom": {"As86–Ga94": 3.06, "Al114–O191": 3.04, "O137–Al157": 2.51, "Al155–O164": 2.94}}]}}], "to_add_to_HSE06's_formation_energies_eV": {"with O from amorphous Al₂O₃ that is in equilibrium with the element Al": 5.0}, "charges_tried_and_not_held": {"HSE06": {"+1": "the charge or a change of bonds went elsewhere in the stack", "−1": "an electron lay in the stack's own empty states, wholly or in part"}, "r²SCAN": {"+1": "the charge or a change of bonds went elsewhere in the stack", "−1": "an electron lay in the stack's own empty states, wholly or in part"}}, "agreement_of_the_functionals": {"formation_energies_of_one_sign": "2 of 2"}, "run_times": ["r²SCAN relaxation in our DFT code, 22 runs (247 to 248 atoms): 162 to 2,176 s each on 16 vCPUs (AMD EPYC, AMD EPYC 9755, Intel Xeon, Intel Xeon 6975P-C).", "search of the defect's forms with the learned potential PET-MAD, 2 runs (248 atoms): 818 to 1,098 s each on 16 vCPUs (AMD EPYC).", "r²SCAN single point with a search for lower states in our DFT code, 3 runs (247 to 248 atoms): 108 to 163 s each on 32 vCPUs (AMD EPYC).", "r²SCAN rough single points on the proposed forms in our DFT code, 8 runs (248 atoms): 161 to 298 s each on 16 vCPUs (AMD EPYC, Intel Xeon, Intel Xeon 6975P-C).", "relaxations with a learned potential, and not DFT, 4 runs (248 atoms): 6 to 16 s each on one shared H100.", "HSE06 relaxation in our DFT code (247 atoms): 280 s on 32 vCPUs (AMD EPYC).", "HSE06 single point with a search for lower states in our DFT code (247 atoms): 54 s on one H200.", "HSE06 relaxation in our DFT code, 8 runs (248 to 495 atoms): 27 to 89 s each on one H100.", "HSE06 single point with a search for lower states in our DFT code, 2 runs (248 atoms): 55 to 67 s each on one H100.", "HISS single point with a search for lower states in our DFT code, 2 runs (248 atoms): 69 to 77 s each on one H100.", "HISS single point with a search for lower states in our DFT code (247 atoms): 81 s on one H200.", "TASK single point with a search for lower states in our DFT code, 2 runs (248 atoms): 15 s each on one H100.", "TASK single point with a search for lower states in our DFT code (247 atoms): 102 s on 32 vCPUs (AMD EPYC).", "r²SCAN relaxation in our DFT code (247 atoms): 22 s on one H100.", "HSE06 relaxation in our DFT code (494 atoms): 60 s on one H200."]}